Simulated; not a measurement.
{"formula": "Rh3Pb2S2", "space_group": "R-3m", "property": "relaxed structure and formation energy", "method": {"name": "r²SCAN", "program": "dft", "known_error": "On compounds other than oxides and halides in our tests, it missed measured formation enthalpies by 0.06 eV per atom and volumes by 1.6% on average. Its competing phases and elements may have used one too. Put on one zero, their energies agreed within 0.13 meV per atom in nine of ten, but about one magnetic run in fifty ended in another state."}, "notes": ["A learned potential took the relaxation's first steps, and DFT finished it. No distortion of lower symmetry was looked for, except any that an order of spins or orbitals brings, so the crystal may be unstable against one.", "The values with spin–orbit coupling rest on a further run, with no atom moved. All the others leave it out. In our tests on four compounds of Pb, formation energies lay 0.12 eV per atom below measured enthalpies on average without the coupling, and 0.03 below with it.", "The hull is built from a list of measured and predicted phases of these elements, in the same method. Most of those were relaxed by a learned potential and then loosely by DFT, which in a few left the potential's cell as it was.", "In our tests the cohesive energies of 22 transition metals missed by 0.4 eV per atom on average, and a compound carries its elements' errors in proportion.", "Without spin–orbit coupling, which lowers free atoms of Tl, Pb, Bi and Po, the cohesive energy is too high.", "The states at the Fermi level are averaged over about 0.1 eV.", "A label such as Pb1 counts that element's sites, in the structure's order.", "The formation energy is relative to fcc Rh, fcc Pb and orthorhombic S₈.", "Our list of phases has no other structure of this formula, so none was compared."], "structure": {"cell": {"a": 5.746, "c": 13.972}, "sites": [["Rh", "9d", 0.5, 0, 0.5], ["Pb", "3a", 0, 0, 0], ["Pb", "3b", 0, 0, 0.5], ["S", "6c", 0, 0, 0.2824]], "relaxed_in": "r²SCAN", "before_relaxation": {"source": "a calculated one from the Materials Project", "space_group": "R-3m", "cell": {"a": 5.761, "c": 13.942}, "sites": [["Rh", "9d", 0.5, 0, 0.5], ["Pb", "3a", 0, 0, 0], ["Pb", "3b", 0, 0, 0.5], ["S", "6c", 0, 0, 0.2823]]}}, "values": {"formation_energy_eV_per_atom": -0.466, "energy_above_hull_meV_per_atom": 0, "cohesive_energy_eV_per_atom": 4.45, "band_gap_eV": 0.0, "states_at_fermi_level_per_eV_per_atom": 0.5, "unenhanced_sommerfeld_coefficient_mJ_per_K2_per_mol_of_atoms": 1.18, "density_g_per_cm3": 9.82, "volume_Å3_per_atom": 19.03, "magnetic_order": "none", "formation_energy_with_spin_orbit_eV_per_atom": -0.433, "band_gap_with_spin_orbit_eV": 0.0, "states_at_fermi_level_with_spin_orbit_per_eV_per_atom": 0.53, "dimensions_of_bonding": 3, "is_polar": false, "nearest_neighbours_Å": {"Rh–S": 2.32, "Rh–Pb": 2.86}, "neighbours": {"Rh": "2 S at 2.32 Å (180° apart), 4 Pb (2 at 2.86 and 2 at 2.87 Å) and 4 Rh at 2.87 Å", "Pb1": "6 Rh at 2.86 Å and 6 S at 3.39 Å [2 more S at 3.95 Å]", "Pb2": "6 Rh at 2.87 Å and 2 S at 3.04 Å", "S": "3 Rh at 2.32 Å and 4 Pb (1 at 3.04 and 3 at 3.39 Å)"}, "lowest_mixture_of_other_formulas": [{"formula": "Rh17S15", "space_group": "Pm-3m", "share_of_atoms": 0.429, "formation_energy_eV_per_atom": -0.553, "structure_is_from": "the Materials Project"}, {"formula": "RhPb", "space_group": "P-62m", "share_of_atoms": 0.402, "formation_energy_eV_per_atom": -0.156, "structure_is_from": "our own calculations"}, {"formula": "PbS", "space_group": "Fm-3m", "share_of_atoms": 0.17, "formation_energy_eV_per_atom": -0.666, "structure_is_from": "the Materials Project"}], "energy_above_that_mixture_meV_per_atom": -53}, "measured": ["Measured: density 9.85 g/cm³ (rhodplumsite).", "Measured: density 9.74 g/cm³ (rhodplumsite).", "Measured: density 10.08 g/cm³ (rhombohedral, calculated from X-ray cell)."], "notes_on_the_results": {"notes": ["The RhPb in the mixture lies 9 meV per atom below a measured form, which is in space group P6/mmm (COD 1537877).", "The relaxed crystal is itself among the listed phases, one from the Materials Project, and the Materials Project or the COD lists a sample in its space group.", "No lower state came from starting with parallel or opposed spins."]}, "run_times": {"relaxation_and_ground_state": ["r²SCAN single point, 8 runs: from 5 s (7 atoms, 6×6×6 k-mesh, light settings) to 18 s (7 atoms, 9×9×9 k-mesh) on 4 vCPUs (AMD EPYC), summing to 82 s.", "r²SCAN single point, 3 runs (14 atoms, 108 k-points, spin-polarised, light settings): 8 to 11 s each on 16 vCPUs (AMD EPYC), summing to 29 s.", "r²SCAN relaxation (7 atoms, 7×7×7 k-mesh, 4 steps): 16 s on 4 vCPUs (AMD EPYC).", "r²SCAN single point with band energies (7 atoms, 7×7×7 k-mesh, bands at 189 k-points): 15 s on 4 vCPUs (AMD EPYC).", "r²SCAN single point with density of states (7 atoms, 5×5×5 k-mesh, 10×10×10 k-mesh for the density of states): 9 s on 4 vCPUs (AMD EPYC).", "r²SCAN+SOC single point with density of states (7 atoms, 5×5×5 k-mesh, 10×10×10 k-mesh for the density of states): 12 s on 16 vCPUs (AMD EPYC).", "Together these used 19 vCPU-minutes."]}}